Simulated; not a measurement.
{"formula": "RhIr2Sn4", "space_group": "C2/m", "property": "relaxed structure and formation energy", "method": {"name": "r²SCAN", "program": "our DFT code", "known_error": "On alloys and other crystals with few anions or none in our tests, it missed measured formation enthalpies by 0.05 eV per atom and volumes by 1.5% on average. Its competing phases and elements may have used any of our builds. Put on one zero, their energies agreed within 0.13 meV per atom in nine of ten, but about one magnetic run in fifty ended in another state."}, "notes": ["A learned potential took the relaxation's first steps, and DFT finished it. No distortion of lower symmetry was looked for, except any that an order of spins or orbitals brings, so the crystal may be unstable against one.", "The values with spin–orbit coupling rest on a further run, with no atom moved. All the others leave it out. In our tests on six compounds, our DFT code and VASP differed by 0.01 eV per atom on average in the coupling's effect on the formation energy.", "The hull is built from a list of measured and predicted phases of these elements, in the same method. Most of those were relaxed by a learned potential and then loosely by DFT, which in a few left the potential's cell as it was.", "In our tests the cohesive energies of 22 transition metals missed by 0.4 eV per atom on average, and a compound carries its elements' errors in proportion.", "The states at the Fermi level are averaged over about 0.1 eV.", "A label such as Sn1 counts that element's sites, in the structure's order.", "The formation energy is relative to fcc Rh, fcc Ir and grey Sn.", "Our list of phases has no other structure of this formula, so none was compared.", "r²SCAN puts grey tin, the reference for Sn, about 0.1 eV per atom too far below white tin, the metal (against the real difference in Mehl et al., arXiv:2010.07168). So a metal's formation energy can be about 0.1 eV too high for each Sn atom, as our fit to measured intermetallics also finds, with a wide scatter. That changes its energy above the hull only where elemental Sn is a competing phase."], "values": {"formation_energy_eV_per_atom": -0.283, "energy_above_hull_meV_per_atom": 59, "cohesive_energy_eV_per_atom": 4.96, "band_gap_eV": 0.0, "states_at_fermi_level_per_eV_per_atom": 0.38, "unenhanced_sommerfeld_coefficient_mJ_per_K2_per_mol_of_atoms": 0.9, "density_g_per_cm3": 10.77, "volume_Å3_per_atom": 21.2, "magnetic_order": "none", "formation_energy_with_spin_orbit_eV_per_atom": -0.267, "band_gap_with_spin_orbit_eV": 0.0, "states_at_fermi_level_with_spin_orbit_per_eV_per_atom": 0.39, "dimensions_of_bonding": 3, "is_polar": false, "nearest_neighbours_Å": {"Ir–Sn": 2.59, "Rh–Sn": 2.64}, "neighbours": {"Rh": "6 Sn at 2.64 Å and 2 Ir at 2.99 Å", "Ir": "6 Sn at 2.59 to 2.75 Å, 1 Rh at 2.99 Å and 2 Ir at 3.15 Å", "Sn1": "1 Rh at 2.64 Å, 3 Ir (2 at 2.65 and 1 at 2.75 Å) and 2 Sn at 3.22 Å", "Sn2": "3 Ir (1 at 2.59 and 2 at 2.73 Å) and 2 Rh at 2.64 Å"}, "shortest_distances_of_other_pairs_Å": {"Rh–Rh": 3.94}, "lowest_mixture_of_other_formulas": [{"formula": "RhIrSn2", "space_group": "P2_1/c", "share_of_atoms": 0.571, "formation_energy_eV_per_atom": -0.374, "structure_is_from": "our own calculations"}, {"formula": "IrSn2", "space_group": "Fm-3m", "share_of_atoms": 0.429, "formation_energy_eV_per_atom": -0.298, "structure_is_from": "the Materials Project"}], "energy_above_that_mixture_meV_per_atom": 59}, "structure": {"cell": {"a": 12.948, "b": 3.945, "c": 6.324, "beta": 113.27}, "sites": [["Rh", "2a", 0, 0, 0], ["Ir", "4i", 0.2454, 0, 0.3022], ["Sn", "4i", 0.156, 0, 0.8283], ["Sn", "4i", 0.4033, 0, 0.7128]], "relaxed_in": "r²SCAN", "before_relaxation": {"source": "a calculated one from the Alexandria database", "space_group": "C2/m", "cell": {"a": 13.048, "b": 3.988, "c": 6.31, "beta": 112.66}, "sites": [["Rh", "2a", 0, 0, 0], ["Ir", "4i", 0.2441, 0, 0.3041], ["Sn", "4i", 0.1569, 0, 0.8274], ["Sn", "4i", 0.405, 0, 0.7121]]}}, "notes_on_the_results": {"notes": ["No lower state came from starting with parallel or opposed spins."]}, "run_times": {"relaxation_and_ground_state": ["The learned potential PET-MAD, first guess at the structure, which DFT may not use (7 atoms): 10 s on 4 vCPUs (AMD EPYC).", "Our DFT code, r²SCAN single point, 8 runs (7 atoms): from 14 s (72 k-points, spin-polarised) to 36 s (225 k-points, spin-polarised, light settings) on 4 vCPUs (Intel Xeon), summing to 2.9 min.", "Our DFT code, r²SCAN single point, 5 runs: from 7 s (7 atoms, 648 k-points) to 17 s (14 atoms, 120 k-points, spin-polarised, light settings) on 16 vCPUs, summing to 51 s.", "Our DFT code, r²SCAN relaxation (7 atoms, 270 k-points, 8 steps): 14 s on 16 vCPUs (AMD EPYC).", "Our DFT code, r²SCAN single point with band energies (7 atoms, 320 k-points, bands at 414 k-points): 14 s on 16 vCPUs (Intel Xeon).", "Our DFT code, r²SCAN single point with density of states (7 atoms, 135 k-points, 1,080-point k-mesh for the density of states): 10 s on 16 vCPUs (Intel Xeon).", "Our DFT code, r²SCAN+SOC single point with density of states (7 atoms, 135 k-points, 1,080-point k-mesh for the density of states): 20 s on 16 vCPUs (AMD EPYC).", "Together these used 41 vCPU-minutes."]}}